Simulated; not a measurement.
{"formula": "EuNi2V2O8", "space_group": "R-3", "property": "band gap", "method": {"name": "HSE06, without phonons or spin–orbit coupling", "program": "our DFT code", "known_error": "In our tests on three rock-salt chalcogenides of divalent europium, HSE06's gap was 1 to 1.5 eV narrower than the measured one, and we have no test on its other compounds."}, "notes": ["With divalent europium this gap depends on the code: VASP's is usually about 0.3 eV narrower than our DFT code's.", "HSE06's band edges were sought on its k-mesh, at points where the ground state's bands lie at or near their edges, and where its own levels pointed to a narrower gap. So a place that symmetry doesn't fix is usually taken from those bands, and is only rough.", "HSE06 can hold up moments and open a false gap in a compound that is really a metal, as many with one d electron or a mixed valence are.", "HSE06 with spin–orbit coupling isn't set up here for magnets.", "Coordinates of k are in the reciprocal axes of the conventional cell.", "The remaining notes are on the crystal's structure and ground state.", "r²SCAN can make the volume of a compound of divalent Eu 5% too small.", "r²SCAN puts europium's filled 4f states too high, so the real gap may be much wider than r²SCAN's.", "r²SCAN+U can choose the wrong magnetic order, or give one to a crystal that really has none."], "caution": "The crystal's structure or ground state is in some doubt; see the notes after the results.", "values": {"band_gap_eV": 1.75, "gap_type": "direct", "valence_top_at": "near k = (0.62, −0.26, 0.47)", "conduction_bottom_at": "near k = (0.62, −0.26, 0.47)", "least_direct_gap_eV": 1.75, "band_gap_with_spin_orbit_eV": null, "sizes_of_the_largest_moments_within_atomic_spheres_μB": {"Eu": 6.88, "Ni": 1.7}}, "structure": {"cell": {"a": 4.989, "c": 21.195}, "sites": [["Eu", "3a", 0, 0, 0], ["Ni", "6c", 0, 0, 0.1711], ["V", "6c", 0, 0, 0.4196], ["O", "6c", 0, 0, 0.3414], ["O", "18f", 0.009, 0.3243, 0.1103]], "relaxed_in": "r²SCAN+U (U = 2.4 eV on Ni and 1 eV on V)", "starting_structure": "a calculated one from the Open Quantum Materials Database"}, "ground_state": {"method": "r²SCAN+U", "program": "our DFT code", "energy_above_hull_meV_per_atom": 56, "band_gap_eV": 0.18, "magnetic_order": "ferrimagnetic", "kind_of_order_is_decided_in_this_method": false}, "notes_on_the_results": {"notes": ["Both edges belong to the majority spin.", "The valence bands are as high at the zone-boundary point k = (0.5, 0, 0.5), to within 0.01 eV.", "The remaining notes are on the crystal's structure and ground state.", "The magnetic order is undecided, since the lowest states are too close to rank with confidence."]}, "run_times": {"this_property": ["Our DFT code, HSE06 single point with band energies, 2 runs (13 atoms, 60 k-points, spin-polarised): 1.8 min (bands at 11 k-points) and 2.2 min (bands at 14 k-points) on 16 vCPUs (Intel Xeon)."]}}